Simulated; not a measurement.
{"formula": "Sc2IrAu", "space_group": "P4/mmm", "property": "orbital make-up of the electronic states", "method": {"name": "r²SCAN, with Löwdin's projections of the states", "program": "our DFT code", "known_error": "In our tests on 61 crystals, our DFT code and VASP agreed within 0.05 eV on a centre and 1 point on a share nine times in ten, but another choice of orbitals often changes a share by 10 to 60% of itself, and typically moves a centre by 0.1 eV, or by 0.3 for an early metal's d and 0.7 for a metal's p."}, "notes": ["Our DFT code projects the states on free atoms' orbitals, made orthogonal by Löwdin's method, and our own script averages over energy, so counts and shares are approximate.", "A shell's centre is the mean energy of the middle 80% of its filled states, over all its element's atoms, and its marks are the means around their 10% and 90% points. Its count includes its share of the bonds, so a formally empty shell has one too.", "Energies are from the Fermi level, and states are counted down to −12 eV, or −17 for Sc 3d. A shell may have gaps between its marks, so its centre is a mean and needn't be a level. Weight in a distant band can pull a mark far out, and the centre too.", "Densities of states are of both spins, and are converged to about 5%, except beside narrow peaks and in dips. Those at the Fermi level are averaged over about 0.1 eV, so beside a steep edge they take in its tail.", "The rest of the states lies in shells that aren't named, such as most elements' outer s, or in no orbital, as between the atoms. Most metals' empty p shells aren't projected on, so their neighbours' counts and shares take in part of that weight.", "The d shell of Sc is wide enough to take in part of the neighbours' states, so its weight in the filled states and at the Fermi level can be too high.", "These states are calculated without spin–orbit coupling, which would split Au 5d and Ir 5d."], "caution": "The crystal's structure or ground state is in some doubt; see the notes after the results.", "structure": {"cell": {"a": 4.721, "c": 3.213}, "sites": [["Sc", "2e", 0, 0.5, 0.5], ["Ir", "1a", 0, 0, 0], ["Au", "1c", 0.5, 0.5, 0]], "relaxed_in": "r²SCAN", "starting_structure": "a calculated one from the Alexandria database"}, "values": {"filled_shells": {"Sc 3d": {"electrons_per_atom": 1.9, "centre_eV": -2.76, "lower_mark_eV": -5.8, "upper_mark_eV": -0.4}, "Ir 5d": {"electrons_per_atom": 8.1, "centre_eV": -2.78, "lower_mark_eV": -4.1, "upper_mark_eV": -1.7}, "Au 5d": {"electrons_per_atom": 9.6, "centre_eV": -5.56, "lower_mark_eV": -6.2, "upper_mark_eV": -4.2}}, "states_at_the_fermi_level_per_eV_per_atom": 0.47, "mean_states_per_eV_per_atom_in_ranges_from_the_fermi_level": {"−1.5 to 0 eV": 0.42, "−0.3 to 0 eV": 0.48, "0 to 0.3 eV": 0.51, "0 to 1.5 eV": 0.85}, "shares_at_the_fermi_level_percent": {"Sc 3d": 50, "Ir 5d": 12, "Au 5d": 6, "the rest": 32}, "states_at_the_fermi_level_per_eV_per_atom_of_its_element": {"Sc 3d": 0.47, "Ir 5d": 0.23, "Au 5d": 0.11}}, "ground_state": {"method": "r²SCAN", "program": "our DFT code", "energy_above_hull_meV_per_atom": 54, "magnetic_order": "none"}, "notes_on_the_results": {"notes": ["Within 1.5 eV of the Fermi level the density of states, per eV and atom and averaged over about 0.1 eV, is highest (1.62) at the upper end of that range. Within 1.5 eV of the Fermi level it is lowest (0.31) at −1.30 eV.", "The remaining notes are on the crystal's structure and ground state.", "Another structure of this formula, one from Alexandria in space group P4/mmm too but with its atoms arranged differently, lies 39 meV per atom below the crystal."]}, "run_times": {"this_property": ["Our DFT code, r²SCAN single point with density of states (4 atoms, 704 k-points, 3,920-point k-mesh for the density of states): 21 s on 4 vCPUs (Intel Xeon)."]}}